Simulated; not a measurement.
{"formula": "Eu4Bi3", "space_group": "I-43d", "property": "electric field gradients and quadrupole couplings", "method": {"name": "r²SCAN+rVV10", "program": "dft", "known_error": "In our tests on 74 crystals, none a known magnet or with a U, 83 quadrupole couplings lay typically 10% from the measured ones, but small ones can be far off, and in four salts with nearly degenerate d orbitals Fe's Mössbauer splittings were mostly 1.6 to 3 times too large."}, "notes": ["The gradients are for atoms at rest. Vzz is the tensor's principal value of largest size. A coupling is the size of eQVzz/h, for the isotope's tabulated quadrupole moment Q (Stone, IAEA, INDC(NDS)-0833, 2021, and for Bi arXiv:2503.19488). The gradients are calculated with harder PAW data than usual, which can change the gradients at elements other than Bi by about a tenth.", "Spin–orbit coupling is left out, which can move the gradients at and beside Eu and Bi. In our tests it moved some heavy elements' by next to nothing, and Bi's in Bi₂Se₃ by over half.", "We haven't compared a gradient at Eu with measurement, so the known error doesn't cover it.", "The remaining notes are on the crystal's structure and ground state.", "r²SCAN can make the volume of a compound of divalent Eu 5% too small."], "caution": "Some of these results are doubtful; see the notes after them.", "structure": {"cell": {"a": 9.81}, "sites": [["Eu", "16c", 0.0725, 0.0725, 0.0725], ["Bi", "12a", 0.375, 0, 0.25]], "relaxed_in": "r²SCAN+rVV10", "starting_structure": "a calculated one from the Materials Project"}, "values": {"sites": {"Eu": {"Vzz_1e21_V_per_m2": -3.41, "asymmetry": 0.12, "isotope": "151Eu", "quadrupole_coupling_size_MHz": 74.6, "highest_NQR_line_MHz": 22.3}, "Bi": {"Vzz_1e21_V_per_m2": 14.1, "asymmetry": 0.19, "Vzz_axis": "along ⟨100⟩", "isotope": "209Bi", "quadrupole_coupling_size_MHz": 144, "highest_NQR_line_MHz": 23.9}}}, "ground_state": {"method": "r²SCAN+rVV10", "program": "dft", "energy_above_hull_meV_per_atom": 0, "magnetic_order": "antiferromagnetic", "kind_of_order_is_decided_in_this_method": false}, "notes_on_the_results": {"notes": ["By Löwdin's projections, Bi's p orbital along the axis of Vzz holds 1.25 electrons, and the two across it 1.28 each on average. These counts move charge from anions to cations, so they compare only between sites with like neighbours, and to about 0.03 electron. In our tests an imbalance of under 0.2 electron followed the gradient poorly.", "At Eu, a coarser mesh of k-points may change the gradient by up to a quarter, or by 0.04 × 10²¹ V/m² where it is small.", "The gradients are those of the magnetic state, whose order, uneven filling of the orbitals or slight distortion can give a site a gradient or an asymmetry that the structure's symmetry forbids. Where it makes a site's atoms differ, the largest is given. Vzz runs from +12.1 to +14.1 at Bi. An NQR line leaves out the hyperfine field of that order, which would split it.", "The remaining notes are on the crystal's structure and ground state.", "The magnetic order is undecided, since the lowest states are too close to rank with confidence.", "r²SCAN puts europium's filled 4f states too high, which often closes a gap. In that functional the crystal's electrons nearly fill whole bands, so the real one may well be a semiconductor.", "Spin–orbit coupling takes the ground state's density of states at the Fermi level from 1.36 to 2.80 per eV per atom. So large a change may come from a sharp peak, and is then unreliable.", "r²SCAN+rVV10 can choose the wrong magnetic order in a metal."]}, "run_times": {"this_property": ["r²SCAN+rVV10 single point with electric field gradients (28 atoms, 108 k-points, spin-polarised, 800 eV cutoff): 16 min on 32 vCPUs (AMD EPYC).", "r²SCAN+rVV10 single point with electric field gradients (28 atoms, 54 k-points, spin-polarised, 800 eV cutoff): 20 min on 16 vCPUs (AMD EPYC).", "r²SCAN+rVV10 single point (28 atoms, 108 k-points, spin-polarised): 4.7 min on 16 vCPUs (AMD EPYC).", "Together these used 15 vCPU-hours."]}}